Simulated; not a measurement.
{"material": "amorphous SiO₂/largely crystalline HfO₂ with an oxide layer of 50% U and 50% Zr", "family": "dipole layers between amorphous silica and largely crystalline hafnia", "design": {"dopant": "U", "codopant": "Zr", "share": 50}, "added_cations_1e14_per_cm2": {"U": 3.63, "Zr": 3.63}, "method": "Learned potentials made this structure. NEP89 quenched the two films, and PET-MAD relaxed them, and then, with every mass set to 25 u, melted the middle of the stack at 5000 K, held it at 3200 K for 4.5 ps, cooled it to 1400 K in 9 ps and then to 100 K, and relaxed it. r²SCAN at 500 eV (PAW, Γ point, dipole correction) then relaxed it for up to 12 steps, towards 0.12 eV/Å. Atoms tagged 0 stayed where the potentials put them, and those tagged 2 moved as one body. The undoped stacks' and crystalline oxides' values were calculated beforehand in the DFT code, with the same PAW files. A threshold shift is the vacuum step of a blank, which is the same stack with a layer of HfO₂, less this stack's.", "check_against_measurements": "This method missed its check: for six elements, differences between mean shifts were 0.32 V off, where 0.25 was allowed and predicting no change gives 0.44. That supports a large change's direction, and not its size. The other quantities are unchecked. No measured shift was compared for U. No measured shift was compared for Zr.", "limits": "There is no silicon channel, gate metal or fixed charge, and the layer was put at the interface by hand. The potentials have no explicit long-range electrostatics. PET-MAD's energies favour large dipoles more than r²SCAN's do, so it probably exaggerates differences between layers. The slab's free faces can set its gap. The melt's height is fixed by an assumed volume for each oxide, which the added thickness mostly repeats.", "note": "This is one small glass. Its step scatters from glass to glass by 0.6 to 1.2 V, depending on the layer, so only the mean of many is a prediction. A state's shares are as the DFT code divides it among the atoms, and another division would give other shares.", "zero_of_the_shifts": "The blank only adds HfO₂ to HfO₂, which should shift nothing, yet its vacuum step lies 0.26 ± 0.05 V from that of the stack with no layer, for an unknown cause. So the zero of these shifts is unsure by about that much, and those from the blank were mostly more negative than the measured ones. This layer's mean shift is negative from the blank and positive from the stack with no layer, so the calculation doesn't show which way it moves a threshold.", "threshold_shift_of_all_cells_V": {"mean": -0.184, "standard_error": 0.067, "cells": 123, "mean_from_the_stack_with_no_layer": 0.084}, "r2SCAN": {"vacuum_step_hafnia_less_silica_eV": -1.025, "slab_gap_eV": 1.151, "highest_filled_state_shares": {"Si": 0.0, "O": 0.94, "Hf": 0.05, "U": 0.0, "Zr": 0.01}, "lowest_empty_state_shares": {"Si": 0.0, "O": 0.1, "Hf": 0.0, "U": 0.89, "Zr": 0.0}, "threshold_shift_V": -1.28, "largest_force_left_eV_per_angstrom": 0.096, "dopants": {"U": {"effective_coordination_number": 4.48, "oxygen_bond_angstrom": 2.005, "share_of_its_oxygens_on_Si": 0.32, "share_of_its_oxygens_on_Hf": 0.32}, "Zr": {"effective_coordination_number": 5.75, "oxygen_bond_angstrom": 2.092, "share_of_its_oxygens_on_Si": 0.09, "share_of_its_oxygens_on_Hf": 0.74}}, "Si_O_Si_bridges": 43, "oxygens_on_one_Si": 10, "O_O_bonds": 0}, "structure_from_the_learned_potentials": {"cell_angstrom": [10.5, 10.5, 30.0], "elements": "Si O Si Si Si O O Si O O Si O O O O O Si O Si O O O O Si O Si Si O O O O Si O O O Si Si Si O O O Si Si Si Si O Si O O O O O O Si O O Si O O O O O O O O O Si O O Si O O Hf Hf O O O O Hf O Hf O O O O O O O Hf O O O O Hf Hf O O O Hf Hf O O Hf Hf O O O Hf O O O O O O O Hf Hf O Hf O O O O O O O O Hf O Hf O Hf Hf O O Hf O Hf O Hf O Hf Hf O U O O O O O O O O U Zr Zr O O O O Zr O O U U O O O O Zr O O", "tags": "0001010000011000011101010110001101000011101101101010110000110100111010112122212111221112112122221221222122112211222122111122111212112112212211111111111111111111111111111111", "positions_angstrom": [[4.517, 4.554, 6.291], [3.075, 4.313, 6.984], [4.161, 9.939, 6.308], [8.614, 3.311, 11.716], [8.043, 7.101, 6.374], [5.6, 0.068, 12.266], [4.951, 3.144, 5.635], [3.866, 0.668, 8.789], [1.1, 3.578, 8.651], [8.564, 9.489, 8.74], [5.426, 1.963, 6.652], [10.07, 10.394, 10.733], [7.066, 3.552, 11.268], [9.339, 2.092, 8.379], [1.422, 2.11, 6.544], [8.844, 5.83, 5.777], [1.598, 0.598, 7.125], [9.229, 7.22, 16.191], [4.381, 1.051, 11.912], [7.673, 9.46, 11.272], [9.036, 8.365, 6.436], [7.905, 6.142, 11.518], [6.899, 2.22, 7.217], [0.967, 6.169, 13.789], [2.257, 0.732, 8.603], [6.325, 6.332, 11.281], [8.974, 9.279, 10.307], [7.51, 6.721, 7.871], [4.508, 1.939, 8.006], [8.569, 0.456, 6.482], [3.232, 0.799, 12.996], [9.257, 6.935, 12.025], [5.689, 4.797, 7.398], [8.836, 4.041, 13.143], [2.621, 10.382, 6.089], [6.006, 6.187, 8.17], [9.541, 4.578, 6.493], [8.461, 1.982, 6.998], [0.558, 8.959, 16.94], [5.844, 6.131, 9.764], [9.614, 7.84, 10.709], [9.264, 9.726, 7.272], [5.871, 3.698, 12.369], [7.935, 3.746, 14.487], [1.624, 3.633, 7.098], [8.718, 1.726, 11.939], [1.849, 1.121, 13.781], [5.227, 0.574, 5.837], [0.644, 5.356, 15.12], [0.638, 4.596, 6.234], [5.418, 5.291, 12.192], [5.017, 7.252, 7.449], [0.039, 6.032, 12.443], [6.506, 9.248, 12.37], [9.304, 4.631, 8.126], [4.519, 5.859, 5.3], [5.155, 7.275, 5.823], [0.322, 10.137, 7.317], [8.338, 9.981, 15.837], [4.089, 0.702, 10.363], [6.736, 7.377, 5.439], [2.522, 5.832, 13.472], [4.384, 8.617, 5.402], [4.37, 9.854, 7.948], [6.835, 8.277, 17.206], [9.688, 3.696, 10.565], [9.946, 0.715, 12.122], [8.979, 3.137, 5.976], [8.841, 7.745, 13.359], [10.008, 3.449, 9.011], [5.833, 7.79, 11.862], [9.552, 10.277, 13.374], [3.618, 2.844, 23.18], [8.884, 6.384, 20.551], [8.861, 1.433, 22.694], [3.62, 1.472, 24.654], [1.871, 3.962, 22.877], [10.313, 1.087, 16.844], [0.119, 2.847, 23.175], [7.133, 2.568, 20.951], [0.177, 3.843, 19.193], [1.538, 5.364, 18.637], [5.366, 1.433, 22.694], [3.616, 6.732, 24.625], [6.106, 0.787, 16.339], [7.164, 0.043, 20.851], [6.412, 3.467, 13.878], [1.873, 9.218, 22.866], [5.297, 1.253, 20.616], [6.414, 5.461, 17.998], [7.118, 4.292, 24.698], [3.586, 2.471, 21.126], [3.615, 4.29, 24.7], [0.122, 8.102, 23.146], [5.366, 5.44, 24.264], [8.867, 3.959, 22.883], [0.157, 0.052, 20.672], [3.624, 9.528, 24.684], [8.871, 0.177, 24.272], [1.498, 2.053, 16.785], [5.366, 3.96, 22.888], [0.12, 4.292, 24.693], [7.121, 8.098, 23.15], [1.941, 1.288, 20.536], [0.118, 6.732, 24.618], [5.364, 6.687, 22.672], [5.448, 10.356, 19.076], [0.225, 9.135, 19.206], [5.376, 9.216, 22.869], [1.871, 6.692, 22.668], [0.828, 1.399, 12.536], [3.577, 7.798, 21.095], [7.116, 1.474, 24.655], [0.123, 9.529, 24.684], [0.12, 1.473, 24.645], [5.298, 6.35, 20.653], [3.622, 8.099, 23.147], [7.116, 6.732, 24.626], [7.082, 9.051, 19.405], [8.879, 4.964, 18.793], [3.389, 3.68, 16.735], [8.513, 2.425, 15.182], [8.862, 6.688, 22.668], [7.125, 9.529, 24.689], [3.619, 0.031, 20.861], [6.604, 9.011, 13.963], [0.027, 7.857, 20.871], [1.87, 5.44, 24.256], [8.851, 2.372, 18.885], [7.116, 2.846, 23.181], [7.264, 7.831, 21.056], [8.342, 1.408, 16.833], [8.868, 5.44, 24.259], [0.14, 5.279, 20.714], [7.037, 5.264, 20.582], [5.373, 0.178, 24.273], [1.874, 1.435, 22.692], [8.894, 1.099, 20.551], [8.871, 9.217, 22.867], [1.874, 0.178, 24.27], [5.214, 2.617, 19.071], [1.944, 6.384, 20.451], [4.844, 2.279, 17.159], [8.807, 10.184, 18.891], [4.087, 7.232, 13.671], [8.714, 7.573, 18.914], [7.849, 5.026, 15.462], [5.382, 7.779, 19.317], [1.672, 2.439, 18.907], [3.662, 5.347, 20.38], [1.97, 7.867, 19.072], [4.16, 8.95, 17.341], [0.486, 3.77, 17.094], [9.747, 8.946, 14.887], [5.917, 9.406, 15.852], [3.709, 9.087, 19.468], [1.837, 2.34, 14.799], [4.729, 2.639, 12.018], [1.947, 10.287, 18.917], [3.286, 0.937, 16.825], [1.975, 5.182, 16.667], [6.89, 2.928, 17.259], [5.201, 6.532, 14.895], [2.501, 9.19, 16.335], [7.855, 6.317, 17.131], [2.633, 7.116, 16.071], [3.196, 8.16, 12.45], [0.082, 2.592, 20.972], [1.454, 10.302, 14.73], [7.166, 3.662, 19.18], [4.058, 9.164, 14.889], [0.782, 7.799, 14.206]]}, "structure_after_r2SCAN": {"cell_angstrom": [10.5, 10.5, 30.0], "elements": "Si O Si Si Si O O Si O O Si O O O O O Si O Si O O O O Si O Si Si O O O O Si O O O Si Si Si O O O Si Si Si Si O Si O O O O O O Si O O Si O O O O O O O O O Si O O Si O O Hf Hf O O O O Hf O Hf O O O O O O O Hf O O O O Hf Hf O O O Hf Hf O O Hf Hf O O O Hf O O O O O O O Hf Hf O Hf O O O O O O O O Hf O Hf O Hf Hf O O Hf O Hf O Hf O Hf Hf O U O O O O O O O O U Zr Zr O O O O Zr O O U U O O O O Zr O O", "tags": "0001010000011000011101010110001101000011101101101010110000110100111010112122212111221112112122221221222122112211222122111122111212112112212211111111111111111111111111111111", "positions_angstrom": [[4.517, 4.554, 6.291], [3.075, 4.313, 6.984], [4.161, 9.939, 6.308], [8.694, 3.162, 11.679], [8.043, 7.101, 6.374], [5.746, 0.011, 12.124], [4.951, 3.144, 5.635], [3.866, 0.668, 8.789], [1.1, 3.578, 8.651], [8.564, 9.489, 8.74], [5.426, 1.963, 6.652], [10.224, 10.208, 10.691], [7.139, 3.369, 11.247], [9.339, 2.092, 8.379], [1.422, 2.11, 6.544], [8.844, 5.83, 5.777], [1.598, 0.598, 7.125], [9.266, 6.998, 15.994], [4.476, 0.962, 11.882], [7.806, 9.336, 11.258], [9.036, 8.365, 6.436], [7.981, 6.003, 11.449], [6.899, 2.22, 7.217], [1.073, 5.984, 13.659], [2.257, 0.732, 8.603], [6.404, 6.227, 11.248], [9.067, 9.163, 10.256], [7.51, 6.721, 7.871], [4.508, 1.939, 8.006], [8.569, 0.456, 6.482], [3.398, 0.624, 13.014], [9.352, 6.792, 11.901], [5.689, 4.797, 7.398], [8.925, 3.865, 13.11], [2.621, 10.382, 6.089], [6.006, 6.187, 8.17], [9.541, 4.578, 6.493], [8.461, 1.982, 6.998], [0.617, 8.61, 16.789], [5.853, 6.05, 9.756], [9.675, 7.688, 10.57], [9.264, 9.726, 7.272], [5.956, 3.57, 12.345], [8.037, 3.489, 14.432], [1.624, 3.633, 7.098], [8.892, 1.582, 11.825], [1.987, 0.954, 13.734], [5.227, 0.574, 5.837], [0.722, 5.154, 14.968], [0.638, 4.596, 6.234], [5.543, 5.174, 12.188], [5.017, 7.252, 7.449], [0.141, 5.893, 12.311], [6.591, 9.158, 12.291], [9.304, 4.631, 8.126], [4.519, 5.859, 5.3], [5.155, 7.275, 5.823], [0.322, 10.137, 7.317], [8.449, 9.696, 15.73], [4.091, 0.654, 10.356], [6.736, 7.377, 5.439], [2.639, 5.668, 13.367], [4.384, 8.617, 5.402], [4.37, 9.854, 7.948], [6.956, 8.01, 17.121], [9.73, 3.681, 10.562], [10.102, 0.56, 12.058], [8.979, 3.137, 5.976], [8.967, 7.625, 13.238], [10.008, 3.449, 9.011], [5.917, 7.692, 11.804], [9.677, 10.151, 13.326], [3.728, 2.488, 23.015], [9.008, 6.064, 20.408], [8.972, 1.077, 22.53], [3.73, 1.115, 24.49], [1.981, 3.605, 22.713], [10.392, 0.76, 16.683], [0.23, 2.491, 23.011], [7.245, 2.235, 20.775], [0.287, 3.549, 19.023], [1.633, 5.078, 18.464], [5.477, 1.077, 22.529], [3.726, 6.375, 24.461], [6.267, 0.504, 16.294], [7.299, -0.278, 20.723], [6.496, 3.286, 13.846], [1.984, 8.862, 22.701], [5.399, 0.96, 20.46], [6.523, 5.246, 17.908], [7.229, 3.936, 24.534], [3.691, 2.146, 20.942], [3.725, 3.933, 24.536], [0.232, 7.745, 22.982], [5.477, 5.083, 24.099], [8.977, 3.602, 22.719], [0.301, -0.277, 20.454], [3.735, 9.171, 24.52], [8.982, -0.179, 24.107], [1.587, 1.709, 16.672], [5.477, 3.603, 22.724], [0.231, 3.936, 24.528], [7.232, 7.742, 22.986], [2.052, 0.982, 20.372], [0.228, 6.375, 24.453], [5.474, 6.33, 22.507], [5.559, 10.052, 18.969], [0.303, 8.794, 19.037], [5.486, 8.86, 22.704], [1.981, 6.335, 22.503], [0.999, 1.218, 12.461], [3.68, 7.448, 20.932], [7.226, 1.117, 24.491], [0.233, 9.173, 24.52], [0.231, 1.116, 24.481], [5.41, 6.022, 20.487], [3.733, 7.743, 22.983], [7.226, 6.376, 24.462], [7.197, 8.767, 19.292], [8.994, 4.693, 18.613], [3.575, 3.505, 16.589], [8.603, 2.13, 15.053], [8.973, 6.332, 22.504], [7.236, 9.172, 24.525], [3.68, -0.293, 20.693], [6.644, 8.916, 13.876], [0.143, 7.524, 20.702], [1.98, 5.083, 24.092], [8.953, 2.091, 18.716], [7.226, 2.489, 23.016], [7.394, 7.491, 20.887], [8.43, 1.137, 16.729], [8.978, 5.083, 24.094], [0.256, 4.948, 20.558], [7.159, 4.937, 20.439], [5.484, -0.179, 24.108], [1.985, 1.079, 22.528], [9.011, 0.793, 20.39], [8.981, 8.86, 22.702], [1.984, -0.179, 24.106], [5.343, 2.338, 18.91], [2.066, 6.058, 20.287], [4.979, 2.082, 16.989], [8.901, 9.914, 18.721], [4.202, 7.096, 13.616], [8.88, 7.306, 18.762], [7.996, 4.75, 15.428], [5.496, 7.494, 19.194], [1.779, 2.137, 18.742], [3.777, 5.024, 20.189], [2.089, 7.58, 18.911], [4.32, 8.69, 17.228], [0.615, 3.454, 16.922], [9.891, 8.767, 14.795], [5.991, 9.143, 15.79], [3.839, 8.761, 19.348], [1.956, 2.194, 14.727], [4.769, 2.558, 12.006], [2.069, 9.966, 18.575], [3.46, 0.719, 16.665], [2.078, 4.888, 16.493], [7.005, 2.715, 17.091], [5.41, 6.544, 14.863], [2.596, 8.948, 16.33], [7.965, 6.087, 17.022], [2.739, 6.892, 15.969], [3.282, 8.0, 12.403], [0.189, 2.259, 20.795], [1.562, 10.157, 14.709], [7.272, 3.379, 19.032], [4.088, 8.989, 14.82], [0.912, 7.627, 14.094]]}, "run_times": ["melt and quench of 2 cells with the learned potential PET-MAD, 64 runs (172 atoms): 4,223 to 6,069 s each on 4 vCPUs (AMD EPYC).", "r²SCAN relaxation, 127 runs (172 atoms): 439 to 5,403 s each on 16 vCPUs (AMD EPYC, Intel Xeon).", "HSE06 single point, 4 runs (172 atoms): 706 to 1,193 s each on 16 vCPUs (AMD EPYC, Intel Xeon)."]}